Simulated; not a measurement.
{"formula": "CaLaAgTe3", "space_group": "P2_1/m", "property": "point defect", "of": {"defect": "La on Ca's site"}, "method": {"name": "DD-RSH-CAM supercell at one k-point, with the atoms held where r²SCAN+rVV10 left them after a search in PBEsol, and corrected for its size", "program": "VASP 6.6.1, with our DFT code for the band gap and the permittivities, and pydefect 0.10.1 for the correction"}, "notes": ["Charges from +1 to −1 were calculated, in a supercell of 48 atoms whose images lie 11.7 Å apart. There, at one mean-value k-point, away from Γ, VASP relaxed ten defect structures with PBEsol, and then, with r²SCAN+rVV10, the best at each charge that the defect held. A relaxation stops, often at its first step in the second functional, once it is predicted to gain under 4 meV more in the first or 8 meV in the second, and that gain is counted. One that runs out of steps may have up to 50 meV left. The size correction (after Kumagai and Oba) uses a static permittivity of 12.6 to 17.5 by axis.", "VASP then ran DD-RSH-CAM on two of the defect's structures and on the perfect cell, with the atoms held. Those are the states that were stable in r²SCAN or might become so, with any other spin that lay lowest in PBEsol but that neither of the two could hold, and the hybrid hasn't tested any other charge. The valence-band top is the perfect cell's highest level, moved by r²SCAN's step from its k-point to the true top, and the gap of 1.4 eV is DD-RSH-CAM's by our DFT code. These values leave out spin–orbit coupling, which narrows the ground state's gap by 0.20 eV. DD-RSH-CAM's share of exact exchange falls from 100% at short range to 12% at long range, which is the inverse of the crystal's electronic permittivity, and is half way between at 0.4 Å.", "Only the nearest neighbours are listed, so longer bonds may be left out.", "A shallow level's depth isn't the hybrid's own, since the model takes its mass and permittivity from the study in r²SCAN.", "The remaining notes are on the crystal's structure and ground state.", "r²SCAN+rVV10 puts Cu's and Ag's filled d levels too high, so such a compound's gap is typically 0.6 to 1.1 eV too narrow, and can close.", "With spin–orbit coupling a gap in r²SCAN+rVV10 is usually too narrow, so it needn't be nearer the real one than the gap without."], "caution": "Some of these results are doubtful; see the notes after them.", "structure": {"cell": {"a": 8.944, "b": 4.37, "c": 9.805, "beta": 102.97}, "sites": [["Ag", "2e", 0.0803, 0.25, 0.0794], ["Ca", "2e", 0.6685, 0.25, 0.6651], ["La", "2e", 0.1865, 0.25, 0.7419], ["Te", "2e", 0.0867, 0.25, 0.3697], ["Te", "2e", 0.5815, 0.25, 0.3374], ["Te", "2e", 0.7459, 0.25, 0.9963]], "relaxed_in": "r²SCAN+rVV10", "starting_structure": "a calculated one from the Alexandria database"}, "values": {"host_band_gap_eV": 1.38, "stable_charges": [1, 0], "transition_levels": [{"charges": "+1/0", "above_valence_band_eV": 1.35, "below_conduction_band_eV": 0.03, "kind": "shallow donor"}]}, "ground_state": {"method": "r²SCAN+rVV10", "program": "our DFT code", "energy_above_hull_meV_per_atom": 21, "magnetic_order": "none"}, "notes_on_the_results": {"notes": ["As the Fermi level rises through the gap, the defect's charge goes from +1 to 0. (+1/0) is shallow: no deeper state of its electron was found, and a hydrogen-like model with a calculated band mass of 0.41 free-electron masses binds it by roughly 0.025 eV. No negative state was found to be stable in the gap.", "Counting from the valence-band top, the study from r²SCAN+rVV10's energies, in HSE06's gap of 1.3 eV, has (+1/0) shallow, about 0.025 eV from the conduction-band bottom by a hydrogen-like model.", "At a charge of +1, it has 6 Te at 3.14 to 3.19 Å and 2 Ag at 3.67 Å, where Ca had 6 Te at 3.12 to 3.17 Å and 2 Ag at 3.68 Å.", "In DD-RSH-CAM some of the charge is in a band at a charge of 0, so that state is left out.", "Where La has a partly filled d or f shell, its levels are less sure, since its structures and spins come from semilocal functionals, and a hybrid too can misplace such a shell. Much of the conduction-band bottom lies on La, whose 4f levels r²SCAN+rVV10 misplaces, so the defect's levels are less sure than usual. At a charge of −1 the extra electrons spread widely from each of the search's usual starting structures that settled in PBEsol, whose conduction band lies too low. So four distorted starting structures were relaxed again at a k-point where that band lies 0.46 eV higher. None gave a settled structure with those electrons localised in the gap. A DX centre isn't ruled out.", "These further numbers aren't settled. A state at a charge of 0 isn't counted, since some of the charge is in a band. If it is counted, then by DD-RSH-CAM's own states, at +1 and 0, (+1/0) lies 0.02 eV inside the conduction band. The energy of so spread an electron depends on the cell. At its one k-point, the perfect crystal's lowest empty level lies 0.47 eV above the conduction-band bottom, and the electron gains up to 0.19 eV by exchange with itself."], "on_the_method": {"known_error": "This sort of defect wasn't checked systematically, but donors' levels deeper than 0.1 eV were 0.4 eV from measured ones on average, and anion vacancies' 0.2 eV."}}, "run_times": {"this_property": ["Our DFT code, r²SCAN DFPT permittivity and Born charges with their ground state (12 atoms, 72 k-points, further k-points of its own for the field's response): 1.7 min on 16 vCPUs (AMD EPYC).", "Our DFT code, RPA@r²SCAN dielectric matrix at one q-point with its ground state (12 atoms, 2 k-points, 1,558 empty bands, 150 eV screening cutoff): 26 s on 16 vCPUs (AMD EPYC).", "Our DFT code, DD-RSH-CAM single point, 2 runs (12 atoms, 48 k-points): 2.2 to 3.5 min each on 32 vCPUs (Intel Xeon).", "Our DFT code, DD-RSH-CAM's screened stand-in single point with band energies (12 atoms, 48 k-points, bands at 4 k-points): 3.6 min on 32 vCPUs (Intel Xeon).", "Our DFT code, r²SCAN single point, 2 runs (12 atoms): 14 s (24 k-points) and 23 s (100 k-points) on 4 vCPUs (AMD EPYC).", "Our DFT code, r²SCAN single point with band energies, 2 runs (12 atoms, 72 k-points): 11 s (bands at 33 k-points) and 19 s (bands at 124 k-points) on 16 vCPUs (AMD EPYC).", "Our DFT code, r²SCAN single point with band energies, 2 runs (12 atoms): 15 s (48 k-points, bands at 4 k-points) and 20 s (72 k-points, bands at 22 k-points) on 4 vCPUs.", "Our DFT code, HSE06 single point with band energies (12 atoms, 48 k-points, bands at 3 k-points): 2.3 min on 32 vCPUs (Intel Xeon).", "Our DFT code, HSE06 single point (12 atoms, 48 k-points): 97 s on 32 vCPUs (Intel Xeon).", "Our DFT code, r²SCAN DFPT Γ-point phonons, permittivity and Born charges with their ground state (12 atoms, 72 k-points, further k-points of its own for the field's response): 1.9 min on 16 vCPUs (AMD EPYC).", "pydefect, finite-size charge corrections, 10 runs: 2 s each on 4 vCPUs, summing to 20 s.", "Its runs, timed or not, include those on the perfect crystal, and the semilocal search for the defect's structures."]}}